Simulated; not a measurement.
{"material": "amorphous Zr₆₀Y₄₀ oxide", "nominal_atomic_percent": {"O": 64.29, "Y": 14.29, "Zr": 21.43}, "how_its_cells_were_made": "The learned potential PET-MAD-S 1.6 cooled 6 melts of about 98 atoms (starting temperature 4100 to 4400 K) at 89 to 860 K/ps, with its pressure corrected to DFT's, to 45% of their starting temperature, and then to 300 K in a few ps. VASP, in r²SCAN+rVV10 without spin, then relaxed each glass's atoms and volume at 0 K. Springs kept the hot anions from pairing. So fast a quench leaves more disorder than a real glass has, and the composition may really crystallise or unmix.", "cell": "Number 3 of 6. One cell's values scatter about the glass's.", "atoms_in_the_cell": {"O": 63, "Y": 14, "Zr": 21}, "structure": {"method": "A learned potential's quench, last relaxed in r²SCAN+rVV10 by our DFT code.", "cubic_cell_side_angstrom": 10.99, "positions_angstrom": {"O": [[4.46, 2.35, 7.44], [3.34, 0.46, 9.6], [5.24, 4.59, 2.78], [9.24, 4.54, 0.87], [10.98, 9.19, 2.87], [2.24, 0.23, 2.7], [8.27, 10.13, 0.9], [5.39, 7.17, 3.89], [2.68, 4.58, 5.98], [0.77, 1.52, 9.5], [1.41, 10.49, 7.88], [0.45, 9.97, 10.97], [7.14, 6.66, 1.29], [7.05, 1.72, 6.93], [10.79, 1.11, 1.61], [3.02, 5.79, 8.66], [4.06, 2.49, 4.27], [0.97, 6.34, 10.94], [2.03, 7.64, 6.16], [10.42, 7.93, 7.5], [6.47, 2.94, 9.57], [7.34, 9.29, 3.69], [1.89, 3.99, 3.45], [5.49, 10.46, 6.44], [4.5, 6.17, 6.25], [9.73, 7.34, 0.89], [8.53, 9.49, 6.54], [2.88, 9.68, 0.62], [6.18, 3.92, 5.66], [10.32, 5.23, 3.17], [2.98, 7.7, 2.41], [3.86, 8.97, 8.46], [2.95, 0.86, 6.04], [7.11, 2.41, 1.65], [5.8, 5.08, 8.17], [9.2, 10.1, 9.17], [6.94, 8.58, 8.69], [0.19, 10.16, 5.43], [8.89, 3.14, 3.98], [5.22, 7.73, 10.53], [9.06, 3.39, 6.55], [5.88, 0.12, 9.8], [8.74, 6.92, 9.41], [3.69, 5.11, 0.64], [9.0, 7.02, 4.41], [5.09, 10.82, 3.76], [9.1, 1.79, 10.2], [0.39, 2.01, 4.32], [4.12, 1.77, 0.78], [0.34, 4.74, 9.12], [8.04, 5.72, 6.62], [1.18, 2.68, 7.03], [0.11, 5.25, 5.95], [6.51, 7.77, 6.33], [3.7, 8.93, 4.6], [1.59, 3.27, 0.78], [9.62, 0.9, 7.14], [5.36, 9.68, 1.39], [9.19, 0.29, 3.89], [6.83, 1.54, 4.38], [7.54, 5.22, 3.73], [8.68, 4.22, 9.19], [3.17, 3.21, 9.28]], "Y": [[9.39, 9.1, 4.49], [4.98, 6.63, 1.61], [1.85, 0.82, 0.38], [5.08, 7.24, 8.33], [2.87, 9.6, 6.55], [3.05, 6.67, 4.6], [6.95, 0.07, 2.47], [10.37, 2.8, 8.36], [7.61, 8.26, 10.84], [10.99, 3.32, 2.44], [1.0, 8.23, 1.15], [1.04, 6.31, 7.46], [7.3, 10.76, 8.05], [3.53, 3.4, 2.16]], "Zr": [[6.73, 3.4, 3.46], [8.36, 7.63, 7.51], [2.19, 4.72, 10.41], [5.1, 1.37, 5.67], [9.78, 10.98, 10.95], [10.01, 5.75, 10.37], [7.25, 3.76, 7.62], [5.77, 9.1, 4.87], [6.3, 5.99, 5.29], [8.82, 6.35, 2.43], [2.11, 2.81, 5.12], [4.77, 1.9, 9.94], [0.33, 0.13, 3.47], [2.26, 1.39, 8.07], [10.53, 10.07, 7.42], [3.68, 9.76, 2.61], [3.97, 4.4, 7.49], [8.72, 1.64, 5.38], [9.45, 4.96, 5.09], [7.97, 3.17, 10.91], [4.43, 9.66, 10.33]]}}, "density": {"method": "The volume that VASP's r²SCAN+rVV10 gave after the learned potential's quench.", "known_error": "It was 4% from the measured density (root mean square) in 45 oxide glasses and dense films.", "g_per_cm3": 5.21}, "thermal_conductivity": {"method": "Calculated by the harmonic theory of Allen and Feldman, in r²SCAN+rVV10 without spin, by our plane-wave PAW DFT code. That relaxed the cell's atoms again at its volume, to 0.003 eV/Å, and found its force constants by perturbation theory, at 500 eV and Γ. They were interpolated to 4×4×4 wavevectors, with the long-ranged forces of the Born charges. A mode's diffusivity sums its couplings to the others by the heat flux, and we gave that sum's delta function a Gaussian's standard deviation of 1.1 meV, which is four spacings of the lower half of the modes. The modes have Bose–Einstein statistics, and the structure is frozen at every temperature. Anharmonicity, the long free paths of sound waves, any electrons' heat and a film's interfaces are left out.", "known_error": "It usually reads low, and it failed its check on films. For about 55 bulk oxide glasses at room temperature, it gave a median 0.8 of the measured value, and 0.65 to 1.1 for eight in ten. About a quarter of those were measured as diffusivities, which we multiplied by our own heat capacities. For 19 oxide and nitride films the median was 0.8 too, but that range was 0.5 to 1.6, and it predicted the changes between one laboratory's films no better than assuming none. In–Zn and In–Ga–Zn oxides read 0.45 to 0.75, and no oxide of Hf or Zr could be checked. Other temperatures are nearly unchecked, and the cold values can be much lower still, as Si₃N₄'s was at 100 K.", "at_300_k_w_per_m_k": 0.951, "along_x_y_and_z_at_300_k_w_per_m_k": [0.948, 0.957, 0.948], "by_temperature_w_per_m_k": {"100 K": 0.482, "150 K": 0.668, "200 K": 0.798, "250 K": 0.889, "300 K": 0.951, "400 K": 1.03, "500 K": 1.07, "600 K": 1.09}}, "dielectric_response": {"method": "Perturbation theory in r²SCAN+rVV10 by our DFT code, on a shifted 2×2×2 mesh, with the ions' part from the harmonic modes at Γ. One soft mode can dominate that part in a cell.", "known_error": "These weren't themselves checked against measurements. In 356 oxide cells both constants were a median 2% above those of a method in VASP, whose static constant erred by about 25% against measured oxides. That one was 1.6 to 1.8 times too high for five of nine films with much La or Zr, and only 0.4 to 0.6 of the four highest measured constants, those of Nb₂O₅, SrTa₂O₆, LaLuO₃ and a bismuth borate.", "electronic_dielectric_constant": 4.26, "static_dielectric_constant": 21.2, "mean_born_charges_e": {"O": -2.49, "Y": 3.88, "Zr": 4.89}}, "notes_on_the_results": {"remarks": ["3 of the 6 melts showed Bragg peaks at first, and ended amorphous only when cooled again, faster."]}, "run_times": ["r²SCAN+rVV10 relaxation, perturbation theory with a field and Allen–Feldman sums in our DFT code (98 atoms): 594 s on 16 vCPUs (AMD EPYC)."]}